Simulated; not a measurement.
{"formula": "Y3Sc3IrGe2", "space_group": "Amm2", "property": "relaxed structure and formation energy", "method": {"name": "r²SCAN", "program": "dft", "known_error": "On alloys and other crystals with few anions or none in our tests, it missed measured formation enthalpies by 0.05 eV per atom and volumes by 1.5% on average. Its competing phases and elements may have used any of our builds. Put on one zero, their energies agreed within 0.13 meV per atom in nine of ten, but about one magnetic run in fifty ended in another state."}, "notes": ["A learned potential took the relaxation's first steps, and DFT finished it. No distortion of lower symmetry was looked for, except any that an order of spins or orbitals brings, so the crystal may be unstable against one.", "The values with spin–orbit coupling rest on a further run, with no atom moved and the spins started along c. All the others leave it out.", "The hull is built from a list of measured and predicted phases of these elements, in the same method. Most of those were relaxed by a learned potential and then loosely by DFT, which in a few left the potential's cell as it was.", "In our tests the cohesive energies of 22 transition metals missed by 0.4 eV per atom on average, and a compound carries its elements' errors in proportion.", "The states at the Fermi level are averaged over about 0.1 eV.", "A label such as Y1 counts that element's sites, in the structure's order.", "The formation energy is relative to hcp Y (ferromagnetic in r²SCAN, unlike the real metal; the moments lower that metal by about 40 meV per Y atom), hcp Sc (ferromagnetic in r²SCAN, unlike the real metal; the moments lower that metal by about 40 meV per Sc atom), fcc Ir and diamond Ge."], "caution": "Some of these results are doubtful; see the notes after them.", "values": {"formation_energy_eV_per_atom": -0.864, "energy_above_hull_meV_per_atom": 0, "cohesive_energy_eV_per_atom": 5.23, "band_gap_eV": 0.0, "states_at_fermi_level_per_eV_per_atom": 0.48, "unenhanced_sommerfeld_coefficient_mJ_per_K2_per_mol_of_atoms": 1.13, "density_g_per_cm3": 5.97, "volume_Å3_per_atom": 22.86, "magnetic_order": "antiferromagnetic", "kind_of_order_is_decided_in_this_method": true, "net_moment_μB_per_formula_unit": 0.0, "formation_energy_with_spin_orbit_eV_per_atom": -0.865, "band_gap_with_spin_orbit_eV": 0.0, "states_at_fermi_level_with_spin_orbit_per_eV_per_atom": 0.49, "dimensions_of_bonding": 3, "is_polar": true, "nearest_neighbours_Å": {"Sc–Ir": 2.74, "Sc–Ge": 2.91, "Y–Ir": 2.99, "Y–Ge": 3.07}, "neighbours": {"Y1": "1 Ir at 2.99 Å, 4 Ge at 3.07 Å and 6 Sc (2 at 3.39 and 4 at 3.45 Å)", "Y2": "4 Ge at 3.10 Å, 1 Ir at 3.16 Å and 6 Sc (2 at 3.35, 2 at 3.38 and 2 at 3.41 Å)", "Sc1": "2 Ir at 2.81 Å, 2 Ge at 2.94 Å, 2 Sc at 3.07 Å and 6 Y (2 at 3.39 and 4 at 3.41 Å)", "Sc2": "2 Ir at 2.74 Å, 2 Ge at 2.91 and 2.94 Å, 2 Sc at 3.07 and 3.19 Å and 6 Y (2 at 3.35, 2 at 3.38 and 2 at 3.45 Å)", "Ir": "6 Sc (4 at 2.74 and 2 at 2.81 Å) and 3 Y (1 at 2.99 and 2 at 3.16 Å)", "Ge": "3 Sc (1 at 2.91 and 2 at 2.94 Å) and 6 Y (2 at 3.07 and 4 at 3.10 Å)"}, "shortest_distances_of_other_pairs_Å": {"Y–Y": 3.93}, "lowest_mixture_of_other_formulas": [{"formula": "Y5Ge3", "space_group": "P6_3/mcm", "share_of_atoms": 0.474, "formation_energy_eV_per_atom": -0.927, "structure_is_from": "the Materials Project"}, {"formula": "Sc11Ir4", "space_group": "Fm-3m", "share_of_atoms": 0.417, "formation_energy_eV_per_atom": -0.746, "structure_is_from": "the Materials Project"}, {"formula": "Y4Ge3", "space_group": "I-43d", "share_of_atoms": 0.065, "formation_energy_eV_per_atom": -1.013, "structure_is_by_analogy": true}, {"formula": "Sc5Ge3", "space_group": "P6_3/mcm", "share_of_atoms": 0.044, "formation_energy_eV_per_atom": -0.919, "structure_is_from": "the Materials Project"}], "energy_above_that_mixture_meV_per_atom": -7}, "structure": {"cell": {"a": 4.192, "b": 13.043, "c": 7.524}, "sites": [["Y", "2a", 0, 0, 0], ["Y", "4d", 0, 0.2059, 0.3819], ["Sc", "2b", 0.5, 0, 0.3544], ["Sc", "4e", 0.5, 0.1222, 0.7039], ["Ir", "2a", 0, 0, 0.6028], ["Ge", "4e", 0.5, 0.1648, 0.087]], "relaxed_in": "r²SCAN", "before_relaxation": {"source": "a guess, made by putting other elements into another crystal's structure, and relaxing or resizing it with learned potentials", "space_group": "P-62m", "cell": {"a": 7.486, "c": 4.272}, "sites": [["Y", "3f", 0.4065, 0, 0], ["Sc", "3g", 0.7576, 0, 0.5], ["Ir", "1a", 0, 0, 0], ["Ge", "2d", "1/3", "2/3", 0.5]]}}, "notes_on_the_results": {"notes": ["The crystal's relaxation began in space group P-62m with 9 atoms in the primitive cell, and didn't keep that symmetry.", "Another structure of this formula, one built by analogy with a form of Y₃IrAl₃Ge₂, in space group P-62m, is level with the crystal, and has nearly the same volume.", "Only some starts reach its moments, and DFT often gives such a metal moments that the real one lacks, so this one's may not be real."]}, "run_times": {"relaxation_and_ground_state": ["The learned potential PET-MAD, first guess at the structure, which DFT may not use (9 atoms): 9 s on 4 vCPUs (AMD EPYC).", "r²SCAN single point, 12 runs (9 atoms): from 12 s (225 k-points, light settings) to 67 s (576 k-points, spin-polarised) on 4 vCPUs (AMD EPYC), summing to 7.2 min.", "r²SCAN single point, 8 runs (spin-polarised): from 22 s (18 atoms, 162 k-points, light settings) to 1.8 min (18 atoms, 288 k-points) on 16 vCPUs (AMD EPYC), summing to 8.0 min.", "r²SCAN relaxation, 2 runs (spin-polarised): 33 s (9 atoms, 225 k-points, 5 steps) and 79 s (18 atoms, 135 k-points, 6 steps) on 16 vCPUs (AMD EPYC).", "r²SCAN relaxation (9 atoms, 225 k-points, 5 steps): 30 s on 4 vCPUs (AMD EPYC).", "r²SCAN single point with band energies (18 atoms, 288 k-points, bands at 127 k-points, spin-polarised): 2.6 min on 16 vCPUs (AMD EPYC).", "r²SCAN single point with density of states (18 atoms, 48 k-points, 384-point k-mesh for the density of states, spin-polarised): 47 s on 16 vCPUs (AMD EPYC).", "r²SCAN+SOC single point with density of states (18 atoms, 48 k-points, 384-point k-mesh for the density of states): 1.8 min on 16 vCPUs (AMD EPYC).", "Together these used 4.5 vCPU-hours."]}}